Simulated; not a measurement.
{"series": "Hf0.5Zr0.5O2 with n Sc on cation sites and n P on cation sites, in a cell of 32 formula units, stress-free", "what_changes": "the number n", "about": "These values are gathered from the members' own records, and the series may have further members that aren't given here. A pair of members is compared in the methods that have both. The methods disagree on it if two put it in opposite orders, each by more than any stated margin, and it's otherwise too close to tell if one is within that margin. Signs are counted likewise. A percentage is null where the mean size is within the margin. Agreement between methods doesn't show that they're right.", "quantities": [{"quantity": "the monoclinic (P2₁/c) phase's energy over the polar phase's, in meV per formula unit", "methods_and_checks": ["DFT, from structures that the learned potential PET-MAD proposed. Each semilocal functional has its own relaxations, and any other method is a single point on those of r²SCAN+rVV10. The nearest checks against measurements follow, for r²SCAN+rVV10. The tetragonal phase's energy over the monoclinic's at 0 K, against the heats of that change in hot HfO2 and ZrO2: 28% too high on 2 values (mark 30%); the change is 98% off. This missed our marks. Whether the dopants with which one lab found a high remanent polarisation (Y, La, Sr, Ba, Nd, Sm and Er) favour polar over monoclinic HfO2, at 6.25%, more than those with a low one (Al, Ga, In, Mg, Co and Ni): 42 of 42 pairs go the right way. This met our marks. The order within either group wasn't tested. Which way HfO2's phases move with more Y, Sr, Ba, Mg or Ce, against experiment: 5 of 6 go the right way. This met our marks. The wrong one is Mg's."], "members": [{"member": "n = 0 (Hf16Zr16O64)", "r²SCAN+rVV10": -38.9, "r²SCAN": -55.7, "PBEsol": -56.4, "LDA": -44.2, "HSE06": -65.6}, {"member": "n = 1 (Hf15Zr15ScPO64)", "r²SCAN+rVV10": -28.7, "r²SCAN": -45.5, "PBEsol": -46.8, "LDA": -34.3, "HSE06": -58.7}, {"member": "n = 2 (Hf14Zr14Sc2P2O64)", "note": "The polar phase isn't kept in r²SCAN.", "r²SCAN+rVV10": -46.8, "PBEsol": -58.4, "LDA": -41.2, "HSE06": -83.4}, {"member": "n = 3 (Hf13Zr13Sc3P3O64)", "r²SCAN+rVV10": -76.8, "r²SCAN": -96.9, "PBEsol": -84.0, "LDA": -67.6, "HSE06": -111.9}], "agreement": {"margin": 2.0, "all methods": {"on_each_member's_sign": {"agree": 4, "disagree": 0}, "on_each_pair's_order": {"agree": 5, "disagree": 1}}, "PBEsol against r²SCAN+rVV10": {"on_each_member's_sign": {"agree": 4, "disagree": 0}, "on_each_pair's_order": {"agree": 5, "disagree": 0, "too_close_to_tell": 1}, "mean_difference": -13.6, "mean_absolute_difference_as_percent_of_the_mean_size": 28.5, "mean_absolute_difference_in_changes_between_members_as_percent_of_their_mean_size": 25.4}, "LDA against r²SCAN+rVV10": {"on_each_member's_sign": {"agree": 4, "disagree": 0}, "on_each_pair's_order": {"agree": 5, "disagree": 1}, "mean_difference": 0.975, "mean_absolute_difference_as_percent_of_the_mean_size": 13.4, "mean_absolute_difference_in_changes_between_members_as_percent_of_their_mean_size": 36.3}, "HSE06 against r²SCAN+rVV10": {"on_each_member's_sign": {"agree": 4, "disagree": 0}, "on_each_pair's_order": {"agree": 6, "disagree": 0}, "mean_difference": -32.1, "mean_absolute_difference_as_percent_of_the_mean_size": 67.2, "mean_absolute_difference_in_changes_between_members_as_percent_of_their_mean_size": 22.9}, "r²SCAN against r²SCAN+rVV10": {"on_each_member's_sign": {"agree": 3, "disagree": 0}, "on_each_pair's_order": {"agree": 3, "disagree": 0}, "mean_difference": -17.9, "mean_absolute_difference_as_percent_of_the_mean_size": 37.2, "mean_absolute_difference_in_changes_between_members_as_percent_of_their_mean_size": 6.9}}}, {"quantity": "the tetragonal (P4₂/nmc) phase's energy over the polar phase's, in meV per formula unit", "methods_and_checks": ["DFT, from structures that the learned potential PET-MAD proposed. Each semilocal functional has its own relaxations, and any other method is a single point on those of r²SCAN+rVV10. The nearest checks against measurements follow, for r²SCAN+rVV10. The tetragonal phase's energy over the monoclinic's at 0 K, against the heats of that change in hot HfO2 and ZrO2: 28% too high on 2 values (mark 30%); the change is 98% off. This missed our marks. Whether the dopants with which one lab found a high remanent polarisation (Y, La, Sr, Ba, Nd, Sm and Er) favour polar over monoclinic HfO2, at 6.25%, more than those with a low one (Al, Ga, In, Mg, Co and Ni): 42 of 42 pairs go the right way. This met our marks. The order within either group wasn't tested. Which way HfO2's phases move with more Y, Sr, Ba, Mg or Ce, against experiment: 5 of 6 go the right way. This met our marks. The wrong one is Mg's."], "members": [{"member": "n = 0 (Hf16Zr16O64)", "r²SCAN+rVV10": 53.9, "r²SCAN": 56.4, "PBEsol": 50.5, "LDA": 39.2, "HSE06": 54.2}, {"member": "n = 1 (Hf15Zr15ScPO64)", "r²SCAN+rVV10": -19.1, "r²SCAN": -14.2, "PBEsol": -17.7, "LDA": -31.8, "HSE06": -17.2}, {"member": "n = 2 (Hf14Zr14Sc2P2O64)", "note": "The polar phase isn't kept in r²SCAN. Its own record lists a doubt. The cell that is listed as tetragonal is so only on average. It has distorted with the cell's own period, and only 54% of the Hf and Zr that could have eight bonds keep them. An undistorted tetragonal phase would lie higher.", "r²SCAN+rVV10": -89.4, "PBEsol": -80.4, "LDA": -85.0, "HSE06": -92.6}, {"member": "n = 3 (Hf13Zr13Sc3P3O64)", "note": "Its own record lists a doubt. The cell that is listed as tetragonal is so only on average. It has distorted with the cell's own period, and only 65% of the Hf and Zr that could have eight bonds keep them. An undistorted tetragonal phase would lie higher.", "r²SCAN+rVV10": -143.1, "r²SCAN": -139.5, "PBEsol": -126.1, "LDA": -134.3, "HSE06": -140.6}], "agreement": {"margin": 2.0, "all methods": {"on_each_member's_sign": {"agree": 4, "disagree": 0}, "on_each_pair's_order": {"agree": 6, "disagree": 0}}, "PBEsol against r²SCAN+rVV10": {"on_each_member's_sign": {"agree": 4, "disagree": 0}, "on_each_pair's_order": {"agree": 6, "disagree": 0}, "mean_difference": 6.0, "mean_absolute_difference_as_percent_of_the_mean_size": 10.1, "mean_absolute_difference_in_changes_between_members_as_percent_of_their_mean_size": 10.4}, "LDA against r²SCAN+rVV10": {"on_each_member's_sign": {"agree": 4, "disagree": 0}, "on_each_pair's_order": {"agree": 6, "disagree": 0}, "mean_difference": -3.55, "mean_absolute_difference_as_percent_of_the_mean_size": 13.3, "mean_absolute_difference_in_changes_between_members_as_percent_of_their_mean_size": 13.2}, "HSE06 against r²SCAN+rVV10": {"on_each_member's_sign": {"agree": 4, "disagree": 0}, "on_each_pair's_order": {"agree": 6, "disagree": 0}, "mean_difference": 0.375, "mean_absolute_difference_as_percent_of_the_mean_size": 2.6, "mean_absolute_difference_in_changes_between_members_as_percent_of_their_mean_size": 2.8}, "r²SCAN against r²SCAN+rVV10": {"on_each_member's_sign": {"agree": 3, "disagree": 0}, "on_each_pair's_order": {"agree": 3, "disagree": 0}, "mean_difference": 3.67, "mean_absolute_difference_as_percent_of_the_mean_size": 5.1, "mean_absolute_difference_in_changes_between_members_as_percent_of_their_mean_size": 1.2}}}, {"quantity": "the polar phase's gap, in eV", "methods_and_checks": ["DFT, from structures that the learned potential PET-MAD proposed. Each semilocal functional has its own relaxations, and any other method is a single point on those of r²SCAN+rVV10. The gap counts a defect's level. The nearest checks against measurements follow. The HSE06 gap, against a film of Hf0.5Zr0.5O2: 6% too high on 1 value (mark 10%). This met our marks."], "members": [{"member": "n = 0 (Hf16Zr16O64)", "r²SCAN+rVV10": 4.58, "r²SCAN": 4.58, "PBEsol": 4.03, "LDA": 4.05, "HSE06": 5.72}, {"member": "n = 1 (Hf15Zr15ScPO64)", "r²SCAN+rVV10": 4.36, "r²SCAN": 4.36, "PBEsol": 3.83, "LDA": 3.83, "HSE06": 5.5}, {"member": "n = 2 (Hf14Zr14Sc2P2O64)", "note": "The polar phase isn't kept in r²SCAN.", "r²SCAN+rVV10": 4.25, "PBEsol": 3.69, "LDA": 3.71, "HSE06": 5.4}, {"member": "n = 3 (Hf13Zr13Sc3P3O64)", "r²SCAN+rVV10": 4.27, "r²SCAN": 4.26, "PBEsol": 3.8, "LDA": 3.83, "HSE06": 5.43}], "agreement": {"margin": 0.03, "all methods": {"on_each_member's_sign": {"agree": 4, "disagree": 0}, "on_each_pair's_order": {"agree": 4, "disagree": 0, "too_close_to_tell": 2}}, "PBEsol against r²SCAN+rVV10": {"on_each_member's_sign": {"agree": 4, "disagree": 0}, "on_each_pair's_order": {"agree": 4, "disagree": 0, "too_close_to_tell": 2}, "mean_difference": -0.527, "mean_absolute_difference_as_percent_of_the_mean_size": 12.1, "mean_absolute_difference_in_changes_between_members_as_percent_of_their_mean_size": 26.9}, "LDA against r²SCAN+rVV10": {"on_each_member's_sign": {"agree": 4, "disagree": 0}, "on_each_pair's_order": {"agree": 4, "disagree": 0, "too_close_to_tell": 2}, "mean_difference": -0.51, "mean_absolute_difference_as_percent_of_the_mean_size": 11.7, "mean_absolute_difference_in_changes_between_members_as_percent_of_their_mean_size": 27.8}, "HSE06 against r²SCAN+rVV10": {"on_each_member's_sign": {"agree": 4, "disagree": 0}, "on_each_pair's_order": {"agree": 5, "disagree": 0, "too_close_to_tell": 1}, "mean_difference": 1.15, "mean_absolute_difference_as_percent_of_the_mean_size": 26.3, "mean_absolute_difference_in_changes_between_members_as_percent_of_their_mean_size": 6.5}, "r²SCAN against r²SCAN+rVV10": {"on_each_member's_sign": {"agree": 3, "disagree": 0}, "on_each_pair's_order": {"agree": 3, "disagree": 0}, "mean_difference": -0.00333, "mean_absolute_difference_as_percent_of_the_mean_size": 0.1, "mean_absolute_difference_in_changes_between_members_as_percent_of_their_mean_size": 3.2}}}, {"quantity": "the barrier to uniform reversal by the tetragonal structure, in meV per formula unit", "methods_and_checks": ["DFT, from structures that the learned potential PET-MAD proposed. Each semilocal functional has its own relaxations, and any other method is a single point on those of r²SCAN+rVV10. A barrier is its top over the starting state, so it leaves out the larger climb from any lower structure on the way. Barriers have no measured values. The nearest checks against measurements follow, for r²SCAN+rVV10. The steepest slope of a uniform reversal's energy against its polarisation, on the route where it's least, against the coercive fields along c of (111) HfO2 films with Ce, Y or Zr: 7.7 times as large on 5 values (mark 50%). This missed our marks. Films switch by nuclei and moving walls."], "members": [{"member": "n = 0 (Hf16Zr16O64)", "r²SCAN+rVV10": 62.2, "r²SCAN": 61.1, "PBEsol": 59.2, "LDA": 56.9, "HSE06": 59.4}, {"member": "n = 1 (Hf15Zr15ScPO64)", "r²SCAN+rVV10": 52.4, "r²SCAN": 51.7, "PBEsol": 47.0, "LDA": 47.9, "HSE06": 53.4}, {"member": "n = 2 (Hf14Zr14Sc2P2O64)", "note": "No value, as the reversed state relaxed to a structure nearer to the tetragonal phase."}, {"member": "n = 3 (Hf13Zr13Sc3P3O64)", "note": "No value, as the reversed state distorted past our own limits for counting it as that phase, or changed its variant."}], "agreement": {"margin": 2.0, "all methods": {"on_each_member's_sign": {"agree": 2, "disagree": 0}, "on_each_pair's_order": {"agree": 1, "disagree": 0}}, "r²SCAN against r²SCAN+rVV10": {"on_each_member's_sign": {"agree": 2, "disagree": 0}, "on_each_pair's_order": {"agree": 1, "disagree": 0}, "mean_difference": -0.9, "mean_absolute_difference_as_percent_of_the_mean_size": 1.6, "mean_absolute_difference_in_changes_between_members_as_percent_of_their_mean_size": 4.1}, "PBEsol against r²SCAN+rVV10": {"on_each_member's_sign": {"agree": 2, "disagree": 0}, "on_each_pair's_order": {"agree": 1, "disagree": 0}, "mean_difference": -4.2, "mean_absolute_difference_as_percent_of_the_mean_size": 7.3, "mean_absolute_difference_in_changes_between_members_as_percent_of_their_mean_size": 24.5}, "LDA against r²SCAN+rVV10": {"on_each_member's_sign": {"agree": 2, "disagree": 0}, "on_each_pair's_order": {"agree": 1, "disagree": 0}, "mean_difference": -4.9, "mean_absolute_difference_as_percent_of_the_mean_size": 8.6, "mean_absolute_difference_in_changes_between_members_as_percent_of_their_mean_size": 8.2}, "HSE06 against r²SCAN+rVV10": {"on_each_member's_sign": {"agree": 2, "disagree": 0}, "on_each_pair's_order": {"agree": 1, "disagree": 0}, "mean_difference": -0.9, "mean_absolute_difference_as_percent_of_the_mean_size": 3.3, "mean_absolute_difference_in_changes_between_members_as_percent_of_their_mean_size": 38.8}}}, {"quantity": "the barrier to uniform reversal across the cation planes, in meV per formula unit", "methods_and_checks": ["DFT, from structures that the learned potential PET-MAD proposed. Each semilocal functional has its own relaxations, and any other method is a single point on those of r²SCAN+rVV10. A barrier is its top over the starting state, so it leaves out the larger climb from any lower structure on the way. Barriers have no measured values. The nearest checks against measurements follow, for r²SCAN+rVV10. The steepest slope of a uniform reversal's energy against its polarisation, on the route where it's least, against the coercive fields along c of (111) HfO2 films with Ce, Y or Zr: 7.7 times as large on 5 values (mark 50%). This missed our marks. Films switch by nuclei and moving walls."], "members": [{"member": "n = 0 (Hf16Zr16O64)", "r²SCAN+rVV10": 148.2, "r²SCAN": 161.8, "PBEsol": 152.4, "LDA": 148.3, "HSE06": 181.5}, {"member": "n = 1 (Hf15Zr15ScPO64)", "r²SCAN+rVV10": 152.3, "r²SCAN": 164.8, "PBEsol": 154.1, "LDA": 150.2, "HSE06": 184.2}, {"member": "n = 2 (Hf14Zr14Sc2P2O64)", "note": "No value, as the reversed state relaxed to a structure nearer to the tetragonal phase."}, {"member": "n = 3 (Hf13Zr13Sc3P3O64)", "r²SCAN+rVV10": 144.7, "r²SCAN": 149.9, "PBEsol": 147.3, "LDA": 150.9, "HSE06": 163.0}], "agreement": {"margin": 2.0, "all methods": {"on_each_member's_sign": {"agree": 3, "disagree": 0}, "on_each_pair's_order": {"agree": 0, "disagree": 1, "too_close_to_tell": 2}}, "r²SCAN against r²SCAN+rVV10": {"on_each_member's_sign": {"agree": 3, "disagree": 0}, "on_each_pair's_order": {"agree": 3, "disagree": 0}, "mean_difference": 10.4, "mean_absolute_difference_as_percent_of_the_mean_size": 7.0, "mean_absolute_difference_in_changes_between_members_as_percent_of_their_mean_size": 110.5}, "PBEsol against r²SCAN+rVV10": {"on_each_member's_sign": {"agree": 3, "disagree": 0}, "on_each_pair's_order": {"agree": 2, "disagree": 0, "too_close_to_tell": 1}, "mean_difference": 2.87, "mean_absolute_difference_as_percent_of_the_mean_size": 1.9, "mean_absolute_difference_in_changes_between_members_as_percent_of_their_mean_size": 31.6}, "LDA against r²SCAN+rVV10": {"on_each_member's_sign": {"agree": 3, "disagree": 0}, "on_each_pair's_order": {"agree": 0, "disagree": 1, "too_close_to_tell": 2}, "mean_difference": 1.4, "mean_absolute_difference_as_percent_of_the_mean_size": 1.9, "mean_absolute_difference_in_changes_between_members_as_percent_of_their_mean_size": 109.2}, "HSE06 against r²SCAN+rVV10": {"on_each_member's_sign": {"agree": 3, "disagree": 0}, "on_each_pair's_order": {"agree": 3, "disagree": 0}, "mean_difference": 27.8, "mean_absolute_difference_as_percent_of_the_mean_size": 18.8, "mean_absolute_difference_in_changes_between_members_as_percent_of_their_mean_size": 197.4}}}, {"quantity": "the barrier on the lowest free path found, in meV per formula unit", "methods_and_checks": ["DFT, from structures that the learned potential PET-MAD proposed. Each semilocal functional has its own relaxations, and any other method is a single point on those of r²SCAN+rVV10. A barrier is its top over the starting state, so it leaves out the larger climb from any lower structure on the way. On a free path the rows of atoms needn't reverse in step, so its barrier depends on the cell's size. The main method is r²SCAN+rVV10. The other methods have only the saddle that is highest in the main one. Barriers have no measured values. The nearest checks against measurements follow, for r²SCAN+rVV10. The steepest slope of a uniform reversal's energy against its polarisation, on the route where it's least, against the coercive fields along c of (111) HfO2 films with Ce, Y or Zr: 7.7 times as large on 5 values (mark 50%). This missed our marks. Films switch by nuclei and moving walls."], "members": [{"member": "n = 0 (Hf16Zr16O64)", "r²SCAN+rVV10": 56.8, "r²SCAN": 61.4, "PBEsol": 56.3, "LDA": 55.9}, {"member": "n = 1 (Hf15Zr15ScPO64)", "r²SCAN+rVV10": 40.2, "r²SCAN": 38.2, "PBEsol": 35.6, "LDA": 38.4, "HSE06": 38.3}, {"member": "n = 2 (Hf14Zr14Sc2P2O64)", "note": "No value, for a reason that its own record gives."}, {"member": "n = 3 (Hf13Zr13Sc3P3O64)", "note": "Not every route had a reversed state to search towards. Its own record lists a doubt. ", "r²SCAN": 68.4, "PBEsol": 67.5, "LDA": 68.4, "HSE06": 71.4}]}, {"quantity": "the polarisation that reverses by the tetragonal structure, in μC/cm²", "methods_and_checks": ["DFT, from structures that the learned potential PET-MAD proposed. Each semilocal functional has its own relaxations, and any other method is a single point on those of r²SCAN+rVV10. The nearest checks against measurements follow, for r²SCAN+rVV10. The polarisation by the tetragonal route, against spontaneous ones inferred from Y-doped HfO2 films: 12% off on 3 values (mark 20%). This met our marks. That polarisation, against √3 times the remanent one of (111) HfO2 films with Ce, Y or Zr: 2.1 times as large on 5 values (mark 20%); the changes are 46% off; 2 of 2 go the right way. This missed our marks. A remanent value counts only the part of a film that is polar and switches."], "members": [{"member": "n = 0 (Hf16Zr16O64)", "r²SCAN+rVV10": 53.8, "r²SCAN": 52.0, "PBEsol": 54.5, "LDA": 56.7}, {"member": "n = 1 (Hf15Zr15ScPO64)", "r²SCAN+rVV10": 47.9, "r²SCAN": 45.7, "PBEsol": 48.6, "LDA": 51.0}, {"member": "n = 2 (Hf14Zr14Sc2P2O64)", "note": "No value, as the reversed state relaxed to a structure nearer to the tetragonal phase."}, {"member": "n = 3 (Hf13Zr13Sc3P3O64)", "note": "No value, as the reversed state distorted past our own limits for counting it as that phase, or changed its variant."}], "agreement": {"margin": 0.3, "all methods": {"on_each_member's_sign": {"agree": 2, "disagree": 0}, "on_each_pair's_order": {"agree": 1, "disagree": 0}}, "r²SCAN against r²SCAN+rVV10": {"on_each_member's_sign": {"agree": 2, "disagree": 0}, "on_each_pair's_order": {"agree": 1, "disagree": 0}, "mean_difference": -2.0, "mean_absolute_difference_as_percent_of_the_mean_size": 3.9, "mean_absolute_difference_in_changes_between_members_as_percent_of_their_mean_size": 6.8}, "PBEsol against r²SCAN+rVV10": {"on_each_member's_sign": {"agree": 2, "disagree": 0}, "on_each_pair's_order": {"agree": 1, "disagree": 0}, "mean_difference": 0.7, "mean_absolute_difference_as_percent_of_the_mean_size": 1.4, "mean_absolute_difference_in_changes_between_members_as_percent_of_their_mean_size": 0.0}, "LDA against r²SCAN+rVV10": {"on_each_member's_sign": {"agree": 2, "disagree": 0}, "on_each_pair's_order": {"agree": 1, "disagree": 0}, "mean_difference": 3.0, "mean_absolute_difference_as_percent_of_the_mean_size": 5.9, "mean_absolute_difference_in_changes_between_members_as_percent_of_their_mean_size": 3.4}}}, {"quantity": "the polarisation that reverses across the cation planes, in μC/cm²", "methods_and_checks": ["DFT, from structures that the learned potential PET-MAD proposed. Each semilocal functional has its own relaxations, and any other method is a single point on those of r²SCAN+rVV10. The nearest checks against measurements follow, for r²SCAN+rVV10. The polarisation by the tetragonal route, against spontaneous ones inferred from Y-doped HfO2 films: 12% off on 3 values (mark 20%). This met our marks. That polarisation, against √3 times the remanent one of (111) HfO2 films with Ce, Y or Zr: 2.1 times as large on 5 values (mark 20%); the changes are 46% off; 2 of 2 go the right way. This missed our marks. A remanent value counts only the part of a film that is polar and switches."], "members": [{"member": "n = 0 (Hf16Zr16O64)", "r²SCAN+rVV10": 67.3, "r²SCAN": 68.5, "PBEsol": 67.0, "LDA": 66.7}, {"member": "n = 1 (Hf15Zr15ScPO64)", "r²SCAN+rVV10": 74.3, "r²SCAN": 75.5, "PBEsol": 73.8, "LDA": 73.5}, {"member": "n = 2 (Hf14Zr14Sc2P2O64)", "note": "No value, as the reversed state relaxed to a structure nearer to the tetragonal phase."}, {"member": "n = 3 (Hf13Zr13Sc3P3O64)", "r²SCAN+rVV10": 82.6, "r²SCAN": 83.0, "PBEsol": 83.7, "LDA": 84.6}], "agreement": {"margin": 0.3, "all methods": {"on_each_member's_sign": {"agree": 3, "disagree": 0}, "on_each_pair's_order": {"agree": 3, "disagree": 0}}, "r²SCAN against r²SCAN+rVV10": {"on_each_member's_sign": {"agree": 3, "disagree": 0}, "on_each_pair's_order": {"agree": 3, "disagree": 0}, "mean_difference": 0.933, "mean_absolute_difference_as_percent_of_the_mean_size": 1.2, "mean_absolute_difference_in_changes_between_members_as_percent_of_their_mean_size": 5.2}, "PBEsol against r²SCAN+rVV10": {"on_each_member's_sign": {"agree": 3, "disagree": 0}, "on_each_pair's_order": {"agree": 3, "disagree": 0}, "mean_difference": 0.1, "mean_absolute_difference_as_percent_of_the_mean_size": 0.8, "mean_absolute_difference_in_changes_between_members_as_percent_of_their_mean_size": 10.5}, "LDA against r²SCAN+rVV10": {"on_each_member's_sign": {"agree": 3, "disagree": 0}, "on_each_pair's_order": {"agree": 3, "disagree": 0}, "mean_difference": 0.2, "mean_absolute_difference_as_percent_of_the_mean_size": 1.5, "mean_absolute_difference_in_changes_between_members_as_percent_of_their_mean_size": 18.3}}}]}